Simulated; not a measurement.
{"formula": "CoF2", "space_group": "P4_2/mnm", "property": "relaxed structure and ground state", "method": {"name": "r²SCAN", "program": "ABINIT 10.8.3", "in_general": "The crystal is relaxed with density functional theory in ABINIT, a plane-wave PAW code, using r²SCAN, a meta-GGA functional, with spin. DFT starts from a learned potential's guess (PET-MAD or PET-OMat) where that lies near the starting structure, and from the starting structure too where the guess goes far. A few collinear magnetic orders are tried wherever a moment survives, and the relaxation keeps the starting symmetry unless such an order lowers it. All this is at 0 K, for perfectly ordered crystals, without zero-point energy, spin–orbit coupling, a Hubbard U or long-range dispersion forces. ABINIT's PAW files are the JTH set, which was made with PBE.", "caveats": ["With this program's PAW files, the formation energies of some oxides, nitrides and fluorides lay 0.04 to 0.07 eV per atom from another program's in tests."]}, "caution": "Some of these results are doubtful; see the notes after them.", "values": {"volume_Å3_per_atom": 11.58, "density_g_per_cm3": 4.63, "formation_energy_eV_per_atom": -2.245, "band_gap_eV": 1.76, "least_direct_gap_eV": 1.8, "magnetic_order": "antiferromagnetic", "net_spin_moment_μB_per_formula_unit": 0.0, "largest_atomic_spin_moment_μB": 2.6}, "structure": {"cell": {"a": 4.667, "c": 3.189}, "sites": [["Co", "2a", 0, 0, 0], ["F", "4f", 0.304, 0.304, 0]], "relaxed_in": "r²SCAN", "starting_structure": "a measured one from the Crystallography Open Database", "before_relaxation": {"space_group": "P4_2/mnm", "cell": {"a": 4.696, "c": 3.179}, "sites": [["Co", "2a", 0, 0, 0], ["F", "4f", 0.3034, 0.3034, 0]]}}, "measured": ["Measured at 293 K: a = 4.696 Å and c = 3.179 Å (O'Toole and Streltsov, Acta Crystallographica B, 2001; COD 2103614). The relaxed volume is 0.9% smaller. In the measured cell, the relaxed fractional coordinates put every atom within 0.01 Å of its measured place."], "notes_on_the_results": {"notes": ["Relaxed CoF₂: space group P4_2/mnm, 6 atoms in the primitive cell, 11.58 Å³ per atom, 4.63 g/cm³", "Neighbours: Co has 6 F (2 at 2.01 and 4 at 2.05 Å) [CoF₆ octahedron, angles 78 to 102°]. F has 3 Co (1 at 2.01 and 2 at 2.05 Å). The shortest Co–Co distance is 3.19 Å.", "Formation energy: −2.245 eV per atom, from ferromagnetic fcc Co (space group Fm-3m, lower in r²SCAN than its usual form) and F₂ molecules.", "Magnetism: undecided, since the states that were compared may fill their orbitals differently. The results here are for the one that ends lowest, which is antiferromagnetic, with no net moment. Spins are parallel out to 3.19 Å, and opposed in all of the Co–Co pairs at 3.67 Å and in none at 4.67 Å. The spins form alternating (100) layers, 2.3 Å apart. The moments within atomic spheres, whose radii are about 0.4 of each atom's shortest bond and so grow with it, are Co ±2.60 μB.", "This is the lowest state found from 11 collinear starts (one more did not converge). On the structure relaxed from parallel spins, rougher runs with fewer k-points give the states these energies in meV per Co, by the share of Co–Co pairs that are opposed: this order (none at 3.21 Å, all at 3.66 Å and none at 4.66 Å), −425; half at 3.21 Å, 3/4 at 3.66 Å and none at 4.66 Å, −423; all at 3.21 Å, half at 3.66 Å and half at 4.66 Å, −421; all at 3.21 Å, half at 3.66 Å and none at 4.66 Å, −420; parallel, 0. With each relaxed and with the full k-points, this state lies 16.8 meV per Co below parallel spins. The list leaves out further states, from −420 up.", "Started afresh as the opposed orders were, parallel spins lie at −408 meV per Co too, with another filling of the orbitals. So the differences from parallel spins in the list aren't couplings of the spins and aren't counted as such, and the order is in doubt.", "Band gap (r²SCAN): 1.76 eV, indirect, from Z to A. The least direct gap is 1.80 eV, at R."], "on_the_method": {"caveats": ["Started afresh as the opposed orders were, parallel spins lie at −408 meV per Co too, with another filling of the orbitals. So the differences from parallel spins in the list aren't couplings of the spins and aren't counted as such, and the order is in doubt."]}}, "run_times": {"this_calculation": ["ABINIT, r²SCAN single point, 18 runs: from 30 s (6 atoms, 72 k-points, light settings) to 1.9 h (24 atoms, 16 k-points, spin-polarised, light settings) on 16 vCPUs, summing to 5.1 h.", "The learned potential PET-OMat, finite-difference Hessian to precondition DFT's relaxation, 3 runs: from 9 s (12 atoms) to 14 s (6 atoms) on 4 vCPUs, summing to 33 s.", "ABINIT, r²SCAN relaxation, 4 runs (spin-polarised, 2 steps): from 1.7 min (6 atoms, 72 k-points) to 9.4 min (12 atoms, 32 k-points) on 16 vCPUs (AMD EPYC), summing to 19 min.", "ABINIT, r²SCAN single point, with its SCF unconverged, 2 runs (24 atoms, 16 k-points, spin-polarised, light settings): 4.8 to 5.4 h each on 16 vCPUs (AMD EPYC).", "ABINIT, check of an input that wasn't run, unfinished: 2 s on 16 vCPUs (AMD EPYC).", "ABINIT, r²SCAN single point with band energies (6 atoms, 300 k-points, bands at 213 k-points, spin-polarised): 6.6 min on 16 vCPUs (AMD EPYC).", "Together these used 252 vCPU-hours."]}}